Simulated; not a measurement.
{"material": "amorphous SiO₂/largely crystalline HfO₂ with an oxide layer of 75% Li and 25% Sc", "family": "dipole layers between amorphous silica and largely crystalline hafnia", "design": {"dopant": "Li", "codopant": "Sc", "share": 25}, "added_cations_1e14_per_cm2": {"Li": 5.44, "Sc": 1.81}, "method": "Learned potentials made this structure. NEP89 quenched the two films, and PET-MAD relaxed them, and then, with every mass set to 25 u, melted the middle of the stack at 5000 K, held it at 3200 K for 4.5 ps, cooled it to 1400 K in 9 ps and then to 100 K, and relaxed it. r²SCAN at 500 eV (PAW, Γ point, dipole correction) then relaxed it for up to 12 steps, towards 0.12 eV/Å. Atoms tagged 0 stayed where the potentials put them, and those tagged 2 moved as one body. The undoped stacks' and crystalline oxides' values were calculated beforehand in the DFT code, with the same PAW files. A threshold shift is the vacuum step of a blank, which is the same stack with a layer of HfO₂, less this stack's.", "check_against_measurements": "This method missed its check: for six elements, differences between mean shifts were 0.32 V off, where 0.25 was allowed and predicting no change gives 0.44. That supports a large change's direction, and not its size. The other quantities are unchecked. No measured shift was compared for Li. Measured with Sc alone, in other stacks: −0.05 V for a whole film of its oxide, with fixed charge taken out (Adachi et al., ECS Transactions 11(4), 157, 2007).", "limits": "There is no silicon channel, gate metal or fixed charge, and the layer was put at the interface by hand. The potentials have no explicit long-range electrostatics. PET-MAD's energies favour large dipoles more than r²SCAN's do, so it probably exaggerates differences between layers. The slab's free faces can set its gap. The melt's height is fixed by an assumed volume for each oxide, which the added thickness mostly repeats.", "note": "This is one small glass. Its step scatters from glass to glass by 0.6 to 1.2 V, depending on the layer, so only the mean of many is a prediction. A state's shares are as the DFT code divides it among the atoms, and another division would give other shares.", "zero_of_the_shifts": "The blank only adds HfO₂ to HfO₂, which should shift nothing, yet its vacuum step lies 0.26 ± 0.05 V from that of the stack with no layer, for an unknown cause. So the zero of these shifts is unsure by about that much, and those from the blank were mostly more negative than the measured ones.", "threshold_shift_of_all_cells_V": {"mean": -0.676, "standard_error": 0.066, "cells": 127, "mean_from_the_stack_with_no_layer": -0.414}, "r2SCAN": {"vacuum_step_hafnia_less_silica_eV": -2.232, "slab_gap_eV": 2.811, "highest_filled_state_shares": {"O": 0.92, "Si": 0.05, "Hf": 0.0, "Li": 0.02, "Sc": 0.0}, "lowest_empty_state_shares": {"O": 0.39, "Si": 0.0, "Hf": 0.61, "Li": 0.0, "Sc": 0.0}, "threshold_shift_V": 0.866, "largest_force_left_eV_per_angstrom": 0.106, "dopants": {"Li": {"effective_coordination_number": 2.93, "oxygen_bond_angstrom": 1.951, "share_of_its_oxygens_on_Si": 0.62, "share_of_its_oxygens_on_Hf": 0.56}, "Sc": {"effective_coordination_number": 5.05, "oxygen_bond_angstrom": 2.073, "share_of_its_oxygens_on_Si": 0.36, "share_of_its_oxygens_on_Hf": 0.82}}, "Si_O_Si_bridges": 42, "oxygens_on_one_Si": 12, "O_O_bonds": 0}, "structure_from_the_learned_potentials": {"cell_angstrom": [10.5, 10.5, 28.0], "elements": "O O O O O Si Si O Si Si Si Si O O O O O O Si O O O Si O Si Si O Si Si O O O O O O Si O O O O Si O O O O Si Si Si O O O Si Si Si O O O O O O O Si O O O Si O O Si Si O O Hf O O O Hf Hf O O O O Hf O O Hf O O Hf O Hf O O O Hf O O O O O Hf Hf O O O O O O O Hf O O O O O O O Hf Hf Hf Hf O O O O O Hf O O Hf Hf O O Hf Hf O O Hf Hf O Hf Hf O O Li Li O O Li Li O Li O Sc Sc O O Li", "tags": "00011101110100101100001110110011101000110001010010101100001001111000111112211211212111211122221112222112222221121112112221112222221211211211122111111111111111", "positions_angstrom": [[0.65, 7.372, 8.755], [7.923, 1.244, 8.984], [8.606, 9.774, 5.971], [3.862, 2.647, 14.978], [3.321, 9.114, 9.84], [7.375, 7.361, 10.02], [7.054, 9.508, 6.413], [5.996, 8.196, 10.341], [8.086, 2.842, 9.417], [5.606, 3.704, 11.446], [3.577, 5.791, 7.346], [3.891, 9.818, 13.712], [9.646, 9.429, 8.278], [1.666, 3.479, 5.419], [8.798, 8.142, 10.227], [0.365, 2.667, 7.517], [8.397, 4.76, 13.094], [3.942, 6.809, 10.946], [6.63, 6.561, 7.149], [2.725, 1.775, 7.04], [2.504, 6.864, 6.746], [7.392, 6.573, 8.593], [1.823, 1.253, 12.621], [2.43, 0.536, 11.327], [5.129, 2.069, 14.136], [6.426, 0.661, 8.721], [5.664, 0.487, 10.095], [7.273, 5.778, 12.599], [10.016, 9.482, 6.71], [9.395, 3.806, 5.646], [9.284, 3.078, 10.485], [7.536, 6.169, 11.074], [5.084, 0.424, 13.902], [0.58, 0.2, 6.527], [6.466, 2.357, 14.991], [1.262, 1.297, 7.53], [8.175, 3.65, 7.959], [7.003, 2.709, 5.72], [6.774, 3.304, 10.402], [4.37, 4.196, 10.539], [0.353, 3.848, 6.37], [1.536, 0.612, 8.959], [5.041, 6.431, 7.437], [4.238, 8.996, 12.328], [3.737, 4.37, 6.6], [1.973, 4.308, 12.696], [5.783, 1.675, 6.029], [3.136, 2.977, 6.035], [5.832, 4.99, 12.496], [4.432, 2.27, 5.302], [2.5, 0.278, 13.797], [7.929, 3.869, 6.372], [3.331, 5.416, 10.326], [2.037, 10.1, 10.104], [6.676, 9.743, 7.986], [6.801, 7.912, 6.244], [5.627, 1.62, 7.663], [6.175, 0.134, 5.587], [0.421, 4.366, 13.074], [0.434, 5.36, 6.987], [0.163, 8.031, 6.294], [10.181, 8.489, 9.462], [0.686, 9.24, 10.504], [5.264, 2.539, 12.54], [5.356, 7.13, 17.132], [0.928, 6.899, 7.2], [2.892, 5.455, 8.777], [7.207, 5.324, 6.262], [4.437, 8.396, 10.808], [8.224, 8.116, 14.24], [2.082, 5.072, 11.277], [8.42, 9.418, 13.39], [9.285, 2.892, 12.505], [1.54, 0.074, 20.685], [10.285, 8.18, 22.695], [6.867, 9.374, 18.484], [7.195, 7.734, 17.391], [3.288, 1.491, 21.169], [3.716, 8.777, 14.922], [1.61, 0.282, 17.494], [6.789, 0.121, 22.64], [1.496, 7.686, 17.315], [10.286, 6.739, 21.172], [3.542, 9.107, 18.28], [6.846, 6.23, 18.994], [8.798, 5.195, 18.608], [5.036, 7.854, 20.882], [3.205, 6.457, 19.095], [1.66, 2.154, 18.42], [0.024, 3.993, 18.318], [5.037, 9.327, 22.27], [8.548, 5.326, 20.686], [3.287, 0.122, 22.642], [8.534, 7.852, 20.884], [9.732, 2.755, 16.674], [3.393, 1.378, 19.112], [7.988, 1.528, 12.608], [6.783, 8.18, 22.698], [5.037, 2.605, 20.878], [6.788, 5.37, 22.641], [5.037, 4.077, 22.269], [1.497, 5.647, 18.181], [8.463, 1.176, 16.82], [10.29, 5.371, 22.645], [3.287, 5.372, 22.643], [3.288, 8.182, 22.696], [8.548, 0.074, 20.686], [1.539, 5.324, 20.686], [10.289, 0.12, 22.643], [8.567, 0.162, 18.576], [9.407, 3.27, 14.881], [8.538, 2.603, 20.883], [2.64, 3.908, 18.042], [6.771, 1.391, 19.002], [9.86, 9.188, 18.303], [1.536, 7.852, 20.885], [7.099, 7.048, 13.577], [1.374, 9.247, 18.6], [3.286, 6.742, 21.171], [6.785, 6.741, 21.172], [1.538, 9.327, 22.271], [8.093, 3.69, 17.474], [0.864, 5.151, 16.093], [2.422, 2.752, 12.623], [5.042, 0.078, 20.685], [10.289, 2.93, 22.693], [8.538, 9.326, 22.271], [6.786, 2.931, 22.694], [1.54, 2.602, 20.882], [1.54, 4.076, 22.27], [6.491, 2.349, 17.022], [3.29, 2.93, 22.695], [8.701, 6.439, 17.076], [4.892, 5.538, 18.386], [6.786, 1.493, 21.17], [10.361, 6.476, 19.114], [5.147, 0.865, 16.907], [8.541, 4.076, 22.27], [4.958, 10.482, 18.591], [3.398, 5.766, 16.632], [2.666, 4.098, 15.804], [10.289, 1.489, 21.169], [5.038, 5.327, 20.684], [10.232, 1.448, 19.018], [7.594, 0.487, 14.157], [9.294, 0.009, 12.294], [5.368, 3.867, 17.551], [7.575, 8.57, 15.678], [10.161, 7.604, 16.467], [4.288, 6.113, 13.151], [9.563, 7.217, 14.549], [6.386, 0.958, 11.671], [1.319, 2.479, 16.375], [3.484, 7.831, 16.636], [9.94, 5.26, 14.578], [2.853, 5.006, 13.877], [0.225, 1.358, 12.698], [2.336, 0.895, 15.748]]}, "structure_after_r2SCAN": {"cell_angstrom": [10.5, 10.5, 28.0], "elements": "O O O O O Si Si O Si Si Si Si O O O O O O Si O O O Si O Si Si O Si Si O O O O O O Si O O O O Si O O O O Si Si Si O O O Si Si Si O O O O O O O Si O O O Si O O Si Si O O Hf O O O Hf Hf O O O O Hf O O Hf O O Hf O Hf O O O Hf O O O O O Hf Hf O O O O O O O Hf O O O O O O O Hf Hf Hf Hf O O O O O Hf O O Hf Hf O O Hf Hf O O Hf Hf O Hf Hf O O Li Li O O Li Li O Li O Sc Sc O O Li", "tags": "00011101110100101100001110110011101000110001010010101100001001111000111112211211212111211122221112222112222221121112112221112222221211211211122111111111111111", "positions_angstrom": [[0.65, 7.372, 8.755], [7.923, 1.244, 8.984], [8.606, 9.774, 5.971], [4.098, 2.374, 14.838], [3.314, 8.984, 9.752], [7.416, 7.305, 10.035], [7.054, 9.508, 6.413], [6.012, 8.102, 10.328], [8.138, 2.826, 9.389], [5.652, 3.603, 11.371], [3.577, 5.791, 7.346], [3.97, 9.614, 13.593], [9.646, 9.429, 8.278], [1.666, 3.479, 5.419], [8.814, 8.129, 10.231], [0.365, 2.667, 7.517], [8.409, 4.519, 13.07], [3.98, 6.656, 10.902], [6.63, 6.561, 7.149], [2.725, 1.775, 7.04], [2.504, 6.864, 6.746], [7.392, 6.573, 8.593], [1.919, 1.096, 12.55], [2.578, 0.463, 11.241], [5.32, 1.805, 13.958], [6.426, 0.661, 8.721], [5.638, 0.466, 10.067], [7.349, 5.603, 12.563], [10.016, 9.482, 6.71], [9.395, 3.806, 5.646], [9.358, 3.023, 10.434], [7.638, 6.106, 11.077], [5.2, 0.182, 13.669], [0.58, 0.2, 6.527], [6.685, 1.982, 14.8], [1.262, 1.297, 7.53], [8.175, 3.65, 7.959], [7.003, 2.709, 5.72], [6.84, 3.327, 10.334], [4.374, 4.052, 10.501], [0.353, 3.848, 6.37], [1.536, 0.612, 8.959], [5.041, 6.431, 7.437], [4.212, 8.781, 12.23], [3.737, 4.37, 6.6], [1.988, 4.177, 12.627], [5.783, 1.675, 6.029], [3.136, 2.977, 6.035], [5.873, 4.888, 12.426], [4.432, 2.27, 5.302], [2.59, 0.076, 13.691], [7.929, 3.869, 6.372], [3.345, 5.28, 10.293], [2.082, 10.044, 10.04], [6.676, 9.743, 7.986], [6.801, 7.912, 6.244], [5.627, 1.62, 7.663], [6.175, 0.134, 5.587], [0.457, 4.225, 13.054], [0.434, 5.36, 6.987], [0.163, 8.031, 6.294], [10.186, 8.487, 9.456], [0.703, 9.243, 10.489], [5.408, 2.388, 12.423], [5.557, 6.674, 16.829], [0.928, 6.899, 7.2], [2.892, 5.455, 8.777], [7.207, 5.324, 6.262], [4.431, 8.248, 10.711], [8.457, 7.897, 14.134], [2.069, 4.911, 11.195], [8.592, 9.201, 13.279], [9.368, 2.688, 12.425], [1.736, -0.488, 20.403], [10.48, 7.617, 22.413], [7.052, 8.824, 18.279], [7.389, 7.216, 17.142], [3.483, 0.929, 20.887], [3.833, 8.568, 14.805], [1.78, -0.197, 17.213], [6.985, -0.441, 22.358], [1.704, 7.22, 17.097], [10.481, 6.177, 20.89], [3.72, 8.621, 18.032], [7.061, 5.722, 18.716], [8.981, 4.669, 18.324], [5.232, 7.292, 20.6], [3.404, 5.969, 18.839], [1.854, 1.689, 18.152], [0.207, 3.454, 18.097], [5.233, 8.765, 21.988], [8.744, 4.763, 20.404], [3.483, -0.44, 22.36], [8.73, 7.289, 20.602], [9.916, 2.234, 16.422], [3.574, 0.853, 18.832], [8.109, 1.288, 12.424], [6.979, 7.618, 22.416], [5.232, 2.043, 20.596], [6.984, 4.808, 22.359], [5.233, 3.515, 21.987], [1.675, 5.168, 17.942], [8.651, 0.657, 16.546], [10.486, 4.808, 22.363], [3.483, 4.81, 22.361], [3.484, 7.619, 22.414], [8.744, -0.488, 20.404], [1.735, 4.762, 20.404], [10.485, -0.443, 22.361], [8.756, -0.39, 18.275], [9.519, 2.9, 14.715], [8.733, 2.041, 20.601], [2.822, 3.432, 17.782], [6.969, 0.849, 18.737], [10.054, 8.645, 17.987], [1.732, 7.29, 20.603], [7.262, 6.845, 13.592], [1.58, 8.797, 18.352], [3.481, 6.18, 20.889], [6.98, 6.179, 20.89], [1.733, 8.765, 21.989], [8.288, 3.13, 17.283], [1.0, 4.748, 15.951], [2.464, 2.615, 12.654], [5.238, -0.484, 20.403], [10.485, 2.368, 22.411], [8.733, 8.764, 21.989], [6.981, 2.369, 22.412], [1.736, 2.04, 20.6], [1.735, 3.514, 21.988], [6.678, 1.856, 16.807], [3.485, 2.368, 22.413], [8.853, 5.84, 16.689], [5.069, 5.06, 18.094], [6.982, 0.93, 20.888], [10.51, 5.971, 18.825], [5.362, 0.351, 16.638], [8.736, 3.514, 21.988], [5.17, 9.961, 18.313], [3.603, 5.301, 16.418], [2.787, 3.715, 15.537], [10.484, 0.927, 20.887], [5.234, 4.765, 20.402], [10.43, 0.878, 18.749], [7.777, 0.257, 13.986], [9.443, -0.22, 12.113], [5.58, 3.358, 17.391], [7.914, 8.305, 15.631], [10.33, 7.337, 16.358], [4.315, 6.02, 12.967], [9.794, 6.988, 14.384], [6.487, 0.779, 11.582], [1.493, 2.031, 16.105], [3.649, 7.382, 16.385], [9.914, 5.016, 14.615], [2.952, 4.853, 13.747], [0.323, 1.16, 12.587], [2.406, 0.417, 15.56]]}, "run_times": ["melt and quench of 2 cells with the learned potential PET-MAD, 64 runs (158 atoms): 2,094 to 6,253 s each on 4 vCPUs (AMD EPYC, Intel Xeon).", "r²SCAN relaxation, 127 runs (158 atoms): 86 to 1,004 s each on 16 vCPUs (AMD EPYC, Intel Xeon).", "HSE06 single point, 4 runs (158 atoms): 359 to 595 s each on 16 vCPUs (AMD EPYC, Intel Xeon)."]}